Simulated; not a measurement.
{"formula": "TaV2W2", "space_group": "R-3m", "property": "relaxed structure and formation energy", "method": {"name": "r²SCAN", "program": "our DFT code", "known_error": "On alloys and other crystals with few anions or none in our tests, it missed measured formation enthalpies by 0.05 eV per atom and volumes by 1.5% on average. Its competing phases and elements may have used any of our builds. Put on one zero, their energies agreed within 0.13 meV per atom in nine of ten, but about one magnetic run in fifty ended in another state."}, "notes": ["A learned potential took the relaxation's first steps, and DFT finished it. No distortion of lower symmetry was looked for, except any that an order of spins or orbitals brings, so the crystal may be unstable against one.", "The values with spin–orbit coupling rest on a further run, with no atom moved. All the others leave it out. In our tests on six compounds, our DFT code and VASP differed by 0.01 eV per atom on average in the coupling's effect on the formation energy.", "The hull is built from a list of measured and predicted phases of these elements, in the same method. Most of those were relaxed by a learned potential and then loosely by DFT, which in a few left the potential's cell as it was.", "In our tests the cohesive energies of 22 transition metals missed by 0.4 eV per atom on average, and a compound carries its elements' errors in proportion.", "The states at the Fermi level are averaged over about 0.1 eV.", "The formation energy is relative to bcc Ta, bcc V and bcc W.", "Our list of phases has no other structure of this formula, so none was compared."], "values": {"formation_energy_eV_per_atom": -0.043, "energy_above_hull_meV_per_atom": 95, "cohesive_energy_eV_per_atom": 6.69, "band_gap_eV": 0.0, "states_at_fermi_level_per_eV_per_atom": 1.05, "unenhanced_sommerfeld_coefficient_mJ_per_K2_per_mol_of_atoms": 2.47, "density_g_per_cm3": 14.12, "volume_Å3_per_atom": 15.29, "magnetic_order": "none", "formation_energy_with_spin_orbit_eV_per_atom": -0.032, "band_gap_with_spin_orbit_eV": 0.0, "states_at_fermi_level_with_spin_orbit_per_eV_per_atom": 1.04, "dimensions_of_bonding": 3, "is_polar": false, "nearest_neighbours_Å": {"W–W": 2.64, "V–W": 2.66, "Ta–W": 2.72}, "neighbours": {"Ta": "6 W at 2.72 Å and 8 V (2 at 2.79 and 6 at 3.10 Å)", "V": "7 W (3 at 2.66, 1 at 2.74 and 3 at 3.13 Å), 3 V at 2.74 Å and 4 Ta (1 at 2.79 and 3 at 3.10 Å)", "W": "4 W (1 at 2.64 and 3 at 3.19 Å), 7 V (3 at 2.66, 1 at 2.74 and 3 at 3.13 Å) and 3 Ta at 2.72 Å"}, "lowest_mixture_of_other_formulas": [{"formula": "Ta2V3W", "space_group": "R-3m", "share_of_atoms": 0.6, "formation_energy_eV_per_atom": -0.171, "structure_is_from": "Alexandria"}, {"formula": "VW3", "space_group": "Fm-3m", "share_of_atoms": 0.4, "formation_energy_eV_per_atom": -0.092, "structure_is_from": "the Materials Project"}], "energy_above_that_mixture_meV_per_atom": 95}, "structure": {"cell": {"a": 4.398, "c": 13.694}, "sites": [["Ta", "3a", 0, 0, 0], ["V", "6c", 0, 0, 0.204], ["W", "6c", 0, 0, 0.4038]], "relaxed_in": "r²SCAN", "before_relaxation": {"source": "a calculated one from the Alexandria database", "space_group": "R-3m", "cell": {"a": 4.436, "c": 13.69}, "sites": [["Ta", "3a", 0, 0, 0], ["V", "6c", 0, 0, 0.2032], ["W", "6c", 0, 0, 0.4035]]}}, "notes_on_the_results": {"notes": ["No lower state came from starting with parallel or opposed spins."]}, "run_times": {"relaxation_and_ground_state": ["The learned potential PET-OMat, first guess at the structure, which DFT may not use (5 atoms): 6 s on 4 vCPUs (Intel Xeon).", "Our DFT code, r²SCAN single point, 15 runs: from 7 s (5 atoms, 8×8×8 k-mesh, light settings) to 26 s (5 atoms, 448 k-points, spin-polarised, light settings) on 4 vCPUs (Intel Xeon), summing to 4.1 min.", "Our DFT code, r²SCAN single point, 2 runs (10 atoms, spin-polarised, light settings): 10 s (224 k-points) and 13 s (256 k-points) on 16 vCPUs.", "Our DFT code, r²SCAN relaxation (5 atoms, 675 k-points, 6 steps): 27 s on 4 vCPUs (Intel Xeon).", "Our DFT code, r²SCAN relaxation (5 atoms, 11×11×11 k-mesh, 5 steps): 9 s on 16 vCPUs (AMD EPYC).", "Our DFT code, r²SCAN single point with band energies (5 atoms, 675 k-points, bands at 292 k-points): 30 s on 4 vCPUs (Intel Xeon).", "Our DFT code, r²SCAN single point with density of states (5 atoms, 245 k-points, 1,960-point k-mesh for the density of states): 18 s on 4 vCPUs (Intel Xeon).", "Our DFT code, r²SCAN+SOC single point with density of states (5 atoms, 245 k-points, 1,960-point k-mesh for the density of states): 10 s on 16 vCPUs (AMD EPYC).", "Together these used 33 vCPU-minutes."]}}